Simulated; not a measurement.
{"formula": "HfTiNi4", "space_group": "F-43m", "property": "orbital make-up of the electronic states", "method": {"name": "r²SCAN, with Löwdin's projections of the states", "program": "our DFT code", "known_error": "In our tests on 61 crystals, our DFT code and VASP agreed within 0.05 eV on a centre and 1 point on a share nine times in ten, but another choice of orbitals often changes a share by 10 to 60% of itself, and typically moves a centre by 0.1 eV, or by 0.3 for an early metal's d and 0.7 for a metal's p."}, "notes": ["Our DFT code projects the states on free atoms' orbitals, made orthogonal by Löwdin's method, and our own script averages over energy, so counts and shares are approximate.", "A shell's centre is the mean energy of the middle 80% of its filled states, over all its element's atoms, and its marks are the means around their 10% and 90% points. Its count includes its share of the bonds, so a formally empty shell has one too.", "Energies are from the Fermi level, and states are counted down to −12 eV, or −17 for Hf 5d and Ti 3d. A shell may have gaps between its marks, so its centre is a mean and needn't be a level. Weight in a distant band can pull a mark far out, and the centre too.", "Densities of states are of both spins, and are converged to about 5%, except beside narrow peaks and in dips. Those at the Fermi level are averaged over about 0.1 eV, so beside a steep edge they take in its tail.", "The rest of the states lies in shells that aren't named, such as most elements' outer s, or in no orbital, as between the atoms. Most metals' empty p shells aren't projected on, so their neighbours' counts and shares take in part of that weight.", "These states are calculated without spin–orbit coupling, which would split Hf 5d."], "values": {"filled_shells": {"Hf 5d": {"electrons_per_atom": 3.2, "centre_eV": -2.9, "lower_mark_eV": -5.1, "upper_mark_eV": -0.6}, "Ti 3d": {"electrons_per_atom": 2.8, "centre_eV": -2.23, "lower_mark_eV": -4.6, "upper_mark_eV": -0.3}, "Ni 3d": {"electrons_per_atom": 8.8, "centre_eV": -2.42, "lower_mark_eV": -4.0, "upper_mark_eV": -0.9}}, "states_at_the_fermi_level_per_eV_per_atom": 0.83, "mean_states_per_eV_per_atom_in_ranges_from_the_fermi_level": {"−1.5 to 0 eV": 1.27, "−0.3 to 0 eV": 0.67, "0 to 0.3 eV": 1.18, "0 to 1.5 eV": 1.12}, "shares_at_the_fermi_level_percent": {"Ni 3d": 46, "Ti 3d": 28, "Hf 5d": 13, "the rest": 13}, "states_at_the_fermi_level_per_eV_per_atom_of_its_element": {"Hf 5d": 0.63, "Ti 3d": 1.39, "Ni 3d": 0.57}}, "structure": {"cell": {"a": 6.757}, "sites": [["Hf", "4a", 0, 0, 0], ["Ti", "4c", 0.25, 0.25, 0.25], ["Ni", "16e", 0.6245, 0.6245, 0.6245]], "relaxed_in": "r²SCAN", "starting_structure": "a calculated one from the Alexandria database"}, "ground_state": {"method": "r²SCAN", "program": "our DFT code", "energy_above_hull_meV_per_atom": 74, "magnetic_order": "none"}, "notes_on_the_results": {"notes": ["Within 1.5 eV of the Fermi level the density of states, per eV and atom and averaged over about 0.1 eV, is highest (2.82) at the lower end of that range. Within 1.5 eV of the Fermi level it is lowest (0.17) at the upper end of that range."]}, "run_times": {"this_property": ["Our DFT code, r²SCAN single point with density of states (6 atoms, 9×9×9 k-mesh, 17×17×17 k-mesh for the density of states): 19 s on 4 vCPUs (AMD EPYC)."]}}